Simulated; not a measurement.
{"formula": "Sc2BrCl3", "space_group": "C2/m", "property": "one free layer's structure and bands, and the energy to peel it off the crystal", "method": {"name": "r²SCAN+rVV10, with HSE06 for the gap that is marked so", "program": "dft", "known_error": "Layers with moments or a Hubbard U are all but untested against measurement, and in our tests of r²SCAN+rVV10 on others its exfoliation energies lay within the wide scatter of measurements for three crystals and 35% under the one measurement for a fourth, the gaps of 11 monolayers were on average a fifth narrower than tunnelling spectra give on a substrate (which itself narrows them), and the ionisation energies of three dichalcogenides were within 0.15 eV of the usual values on a substrate, so that with the narrow gaps their affinities came out 0.4 to 0.6 eV too large, while wide-gap BN's ionisation energy was 1.5 eV too small. Those tests were all without HSE06."}, "notes": ["X lies along the layer's a, and Y along its b.", "Here k is in the reciprocal vectors of the layer's cell.", "The layer's values leave out spin–orbit coupling.", "The free layer keeps the order of spins that it has within the crystal, though the crystal as a whole is antiferromagnetic, and no other was tried.", "The shortest contact between the crystal's layers is Cl–Cl.", "The layer was relaxed with about 14 Å of vacuum between its images, keeping its symmetry, and wasn't tested for distortions or unstable vibrations. Its cell is converged to about 0.3% by its stress, with any steps made between relaxations in fixed cells.", "The space group and the ground state are the bulk crystal's, as are the sizes of the errors in the later notes, though their warnings about the method hold for the layer too.", "The remaining notes are on the crystal's structure and ground state.", "Without a U, the gap in r²SCAN+rVV10 of a compound with moments on an open d shell can be several times too narrow.", "r²SCAN+rVV10 can choose the wrong magnetic order, or give one to a crystal that really has none."], "caution": "Some of these results are doubtful; see the notes after them.", "values": {"exfoliation_energy_meV_per_Å2": 12.8, "exfoliation_energy_meV_per_atom": 48, "layer_band_gap_eV": 0.38, "layer_gap_is_direct": null, "layer_least_direct_gap_within_one_spin_eV": 0.41, "layer_least_direct_gap_at": "Y", "layer_band_gap_hse06_eV": 0.91, "layer_ionisation_energy_eV": 4.21, "layer_electron_affinity_eV": 3.83, "layer_magnetic_order": "ferrimagnetic", "layer_net_moment_μB_per_formula_unit": 0.0, "layer_thickness_between_outermost_nuclei_Å": 3.51, "layer_strain_when_freed_percent": 0.0, "layer_spacing_in_the_crystal_Å": 6.34, "shortest_contact_between_layers_Å": 3.51}, "structure": {"free_layer": {"layer_group_in_its_standard_setting": "p2_1/m11", "cell": {"a": 3.593, "b": 12.468, "gamma": 90.0}, "columns": ["element", "x", "y", "height_Å", "moment_within_its_sphere_μB"], "atoms": [["Sc", 0.25, 0.1054, -0.084, -0.55], ["Sc", 0.75, 0.3945, -0.037, 0.55], ["Sc", 0.25, 0.6055, 0.037, 0.55], ["Sc", 0.75, 0.8946, 0.084, -0.55], ["Br", 0.25, 0.2931, -1.656, 0.01], ["Br", 0.75, 0.7069, 1.656, 0.01], ["Cl", 0.75, 0.0388, -1.755, -0.03], ["Cl", 0.75, 0.5523, -1.704, 0.04], ["Cl", 0.25, 0.7917, -1.274, -0.01], ["Cl", 0.75, 0.2083, 1.274, -0.01], ["Cl", 0.25, 0.4477, 1.704, 0.04], ["Cl", 0.25, 0.9612, 1.755, -0.03]], "relaxed_in": "r²SCAN+rVV10"}, "bulk_crystal": {"cell": {"a": 14.192, "b": 3.593, "c": 12.468, "beta": 116.68}, "sites": [["Sc", "4i", 0.2504, 0, 0.3949], ["Sc", "4i", 0.2534, 0, 0.8953], ["Br", "4i", 0.3762, 0, 0.7712], ["Cl", "4i", 0.114, 0, 0.9725], ["Cl", "4i", 0.1141, 0, 0.4789], ["Cl", "4i", 0.3554, 0, 0.2621]], "relaxed_in": "r²SCAN+rVV10", "starting_structure": "a calculated one from the Alexandria database"}}, "ground_state": {"method": "r²SCAN+rVV10", "program": "dft", "energy_above_hull_meV_per_atom": 31, "magnetic_order": "antiferromagnetic"}, "notes_on_the_results": {"notes": ["The layer's gap comes out indirect, with its valence top at Γ and its conduction bottom at a point near k = (0.12, 0.03), but by under 0.1 eV, too little for the method to settle.", "In HSE06, by the DFT code, at the same positions and without spin–orbit coupling, the layer's gap is 0.91 eV. The crystal's gap in HSE06 is 0.78 eV.", "The remaining notes are on the crystal's structure and ground state.", "Started from a learned potential's guess instead, DFT relaxes the crystal into another form, with space group C2/m and 23.82 Å³ per atom, which is 9 meV per atom lower, and which the energy above the hull doesn't count."]}, "run_times": {"this_property": ["r²SCAN+rVV10 single point, 9 runs (spin-polarised): from 18 s (12 atoms, 27 k-points, cell with vacuum) to 75 s (24 atoms, 81 k-points) on 16 vCPUs (Intel Xeon), summing to 6.7 min.", "r²SCAN+rVV10 relaxation in a fixed cell, 3 runs (12 atoms, 27 k-points, spin-polarised, cell with vacuum): from 19 s to 24 s (both of those: 4 steps) on 16 vCPUs (Intel Xeon), summing to 67 s.", "r²SCAN+rVV10 single point with band energies, 2 runs (12 atoms, 27 k-points, spin-polarised, cell with vacuum): 38 s (bands at 43 k-points) and 59 s (bands at 70 k-points) on 16 vCPUs (Intel Xeon).", "HSE06 single point with band energies, 5 runs (spin-polarised): from 45 s (12 atoms, 10 k-points, bands at 5 k-points, cell with vacuum) to 2.8 min (24 atoms, 18 k-points, bands at 21 k-points) on 32 vCPUs (Intel Xeon), summing to 6.9 min.", "Together these used 6.2 vCPU-hours."]}}